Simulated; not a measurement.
{"formula": "Co7Pt", "space_group": "Fm-3m", "property": "electric field gradients and quadrupole couplings", "method": {"name": "r²SCAN", "program": "dft", "known_error": "In our tests on 74 crystals, none a known magnet or with a U, 83 quadrupole couplings lay typically 10% from the measured ones, but small ones can be far off, and in four salts with nearly degenerate d orbitals Fe's Mössbauer splittings were mostly 1.6 to 3 times too large."}, "notes": ["The gradients are for atoms at rest. Vzz is the tensor's principal value of largest size. A coupling is the size of eQVzz/h, for the isotope's tabulated quadrupole moment Q (Stone, IAEA, INDC(NDS)-0833, 2021). A site's number counts its element's sites in the structure's order.", "Spin–orbit coupling is left out, which can move the gradients at and beside Pt. In our tests it moved some heavy elements' by next to nothing, and Bi's in Bi₂Se₃ by over half.", "The gradients are those of the magnetic state, whose order, uneven filling of the orbitals or slight distortion can give a site a gradient or an asymmetry that the structure's symmetry forbids. Where it makes a site's atoms differ, the largest is given. An NQR line leaves out the hyperfine field of that order, which would split it.", "The remaining notes are on the crystal's structure and ground state.", "r²SCAN puts the magnetic metals Cr, Fe and Co too low in energy beside many of their compounds, so one that has been made can seem unstable, most of all where that element is among its competing phases.", "r²SCAN can give a metal moments that are too large, or that the real one lacks, and can choose the wrong order."], "caution": "Some of these results are doubtful; see the notes after them.", "structure": {"cell": {"a": 7.182}, "sites": [["Co", "4a", 0, 0, 0], ["Co", "24d", 0, 0.25, 0.25], ["Pt", "4b", 0.5, 0.5, 0.5]], "relaxed_in": "r²SCAN", "starting_structure": "a calculated one from the Alexandria database"}, "values": {"sites": {"Co1": {"Vzz_1e21_V_per_m2": 0.0}, "Co2": {"Vzz_1e21_V_per_m2": -0.52, "asymmetry": 0.88, "Vzz_axis": "along ⟨110⟩ (towards a neighbouring Pt)", "isotope": "59Co", "quadrupole_coupling_size_MHz": 5.32, "highest_NQR_line_MHz": 1.04}, "Pt": {"Vzz_1e21_V_per_m2": 0.0}}}, "ground_state": {"method": "r²SCAN", "program": "dft", "energy_above_hull_meV_per_atom": 49, "magnetic_order": "ferromagnetic"}, "notes_on_the_results": {"notes": ["By Löwdin's projections, Co2's d orbitals hold 7.72 electrons, and dxy + dx²−y² − (dxz + dyz)/2 − dz² is +0.07, with z along the axis of Vzz. These counts move charge from anions to cations, so they compare only between sites with like neighbours, and to about 0.03 electron. A positive imbalance makes Vzz more positive, but uneven p orbitals, which aren't counted, often outweigh it.", "Where the asymmetry is near 1, Vzz's sign and axis say little."]}, "run_times": {"this_property": ["r²SCAN single point with electric field gradients (8 atoms, 16×16×16 k-mesh, spin-polarised): 37 s on 16 vCPUs (AMD EPYC).", "r²SCAN single point with electric field gradients (8 atoms, 2,000 k-points, spin-polarised): 51 s on 4 vCPUs (AMD EPYC).", "r²SCAN single point (8 atoms, 1,024 k-points, spin-polarised): 39 s on 4 vCPUs (AMD EPYC).", "Together these used 16 vCPU-minutes."]}}